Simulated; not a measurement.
{"formula": "Mg4FeO5", "space_group": "P-1", "property": "dielectric response", "method": {"name": "r²SCAN+U (U = 2.5 eV on Fe) finite displacements for the vibrations and the Born charges, by forces and Berry phases, and HSE06 perturbation theory for the electronic permittivity, at 0 K, in its magnetic order", "program": "dft", "known_error": "In our tests of this method on magnetic insulators in which HSE06 gave a value, most of them with a U, the electronic permittivity was typically 5% from the measured one (12 crystals, whose mean errors reached 10%), and the static one typically 7% (15, many measured at room temperature, whose mean errors reached 21%)."}, "notes": ["Perturbation theory here doesn't take r²SCAN with spin, so the electronic permittivity is HSE06's, on the same structure.", "The indices and the reflectance, at normal incidence, hold well below the gap and above the vibrations, and the polarisability is by Clausius and Mossotti's relation. A single permittivity is a mean over directions, and the single index and the reflectance follow from the mean electronic permittivity. The principal indices are listed lowest first, and the birefringence is their spread.", "Tensors have x along a and y in the plane of a and b, and a Born tensor is that of the atom at its site's listed position, with a row for each direction of the field. An element's sites are numbered in the structure's order.", "The listed frequencies are harmonic, at Γ and transverse, with each degenerate set given once. Stability away from Γ wasn't calculated.", "The remaining notes are on the crystal's structure and ground state.", "In our tests on oxides, the gap in r²SCAN with a U missed measured ones by 0.5 eV on average, and was about as often too wide as too narrow.", "r²SCAN+U can choose the wrong magnetic order, or give one to a crystal that really has none.", "With a U, an order of the d orbitals can distort a crystal far more than it really does."], "caution": "The crystal's structure or ground state is in some doubt; see the notes after the results.", "values": {"static_permittivity": 10.9, "electronic_permittivity": 3.29, "ionic_permittivity": 7.56, "refractive_index": 1.81, "principal_refractive_indices": [1.807, 1.813, 1.822], "birefringence": 0.014, "reflectance_below_the_gap": 0.084, "electronic_polarisability_Å3_per_formula_unit": 9.81, "static_permittivity_tensor": [[10.8, 0.1, 0.1], [0.1, 10.8, -0.1], [0.1, -0.1, 10.9]], "electronic_permittivity_tensor": [[3.31, -0.01, -0.01], [-0.01, 3.28, -0.01], [-0.01, -0.01, 3.28]], "born_charges_e": [{"site": "Mg1", "mean": 2.03, "tensor": [[1.99, 0.01, 0], [0.01, 1.94, 0.04], [0, 0.03, 2.16]]}, {"site": "Mg2", "mean": 2.04, "tensor": [[2.0, 0, 0], [0, 2.18, -0.02], [0, -0.02, 1.95]]}, {"site": "Fe", "mean": 2.08, "tensor": [[2.27, -0.22, -0.1], [-0.2, 2.06, 0.05], [-0.09, 0.06, 1.92]]}, {"site": "O1", "mean": -2.04, "tensor": [[-1.99, -0.01, 0.01], [-0.01, -2.02, -0.08], [0, 0.05, -2.1]]}, {"site": "O2", "mean": -2.02, "tensor": [[-1.88, 0.03, 0.02], [0.03, -1.97, 0.14], [0.01, 0.11, -2.21]]}, {"site": "O3", "mean": -2.08, "tensor": [[-2.25, 0.07, 0.02], [0.06, -2.16, -0.14], [0.03, -0.17, -1.81]]}], "infrared_active_frequencies_cm-1": [183, 225, 257, 268, 357, 362, 363, 373, 390, 394, 419, 421, 436, 543, 567], "permittivity_that_each_adds": [0.12, 0.08, 0.04, 0.12, 1.43, 0.36, 0.43, 1.69, 0.71, 1.37, 0.82, 0.22, 0.15, 0.02, 0.01], "other_optical_frequencies_cm-1": [243, 264, 279, 315, 362, 386, 403, 421, 425, 478, 542, 597], "highest_polar_longitudinal_frequency_cm-1": 708}, "structure": {"cell": {"a": 2.98, "b": 5.162, "c": 6.727, "alpha": 98, "beta": 102.54, "gamma": 105.88}, "sites": [["Mg", "2i", 0.2003, 0.799, 0.6006], ["Mg", "2i", 0.41, 0.6056, 0.2027], ["Fe", "1a", 0, 0, 0], ["O", "1h", 0.5, 0.5, 0.5], ["O", "2i", 0.1038, 0.8991, 0.3065], ["O", "2i", 0.2764, 0.6898, 0.8965]], "relaxed_in": "r²SCAN+U (U = 2.5 eV on Fe)", "starting_structure": "a calculated one from the Materials Project"}, "ground_state": {"method": "r²SCAN+U", "program": "dft", "energy_above_hull_meV_per_atom": 10, "magnetic_order": "antiferromagnetic"}, "notes_on_the_results": {"notes": ["Of the 7.56 that the ions add to the mean permittivity, 1.69 comes from the vibration at 373 cm⁻¹ (kinetic energy 63% O and 35% Mg), 1.43 from that at 357 cm⁻¹ (48% O and 47% Mg) and 1.37 from that at 394 cm⁻¹ (63% O and 34% Mg). The lowest vibration that adds 0.1 or more is at 183 cm⁻¹ (71% Fe and 20% Mg), and adds 0.12. The polar vibrations' mean frequency, weighted by what each adds and taken over inverse squares, is 364 cm⁻¹.", "The lowest optical vibration's kinetic energy is 71% Fe and 20% Mg, and the highest one's 76% O and 24% Mg.", "The structure's symmetry forbids piezoelectricity.", "For comparison, the crystal was relaxed again and calculated wholly in PBEsol, with a U of 3.5 eV on Fe. Its volume there is 0.3% larger. Its gap on the k-mesh is then 2.83 eV. That gives a mean electronic permittivity of 3.66 and a static one of 11.7, with the lowest vibration at 175 cm⁻¹. That relaxation, and any run in PBEsol with phonons or Berry phases, count in this record's times, but not in its values.", "The remaining notes are on the crystal's structure and ground state.", "The crystal's relaxation began in space group C2/m with 10 atoms in the primitive cell, and didn't keep that symmetry.", "The lowest calculated mixture of competing phases rests on the fitted energy of Fe, with which that metal's compounds are usually off by 0.1 eV for each of its atoms, and seldom by over 0.3. Alloys and other metal-rich compounds of Fe are left out in r²SCAN+U, and one of them might lower the mixture."]}, "run_times": {"this_property": ["r²SCAN+U finite-difference Γ-point phonons with their ground state (20 atoms, 60 k-points, spin-polarised): 4.7 min on 16 vCPUs (AMD EPYC).", "r²SCAN+U single point with Berry-phase polarisation, 31 runs (20 atoms, 80 k-points, spin-polarised): 18 to 58 s each on 16 vCPUs, summing to 18 min.", "HSE06 single point (20 atoms, 18 k-points, spin-polarised): 3.0 min on 16 vCPUs (Intel Xeon).", "HSE06 DFPT permittivity and Born charges with their ground state (20 atoms, 18 k-points, further k-points of its own for the field's response, spin-polarised): 5.8 min on 16 vCPUs (Intel Xeon).", "PBEsol+U single point, 4 runs (20 atoms, spin-polarised): from 7 s (36 k-points, light settings) to 15 s (60 k-points) on 4 vCPUs (AMD EPYC), summing to 43 s.", "PBEsol+U single point (20 atoms, 210 k-points, spin-polarised): 22 s on 16 vCPUs (AMD EPYC).", "PBEsol+U search for the lowest filling of the orbitals, 2 runs (20 atoms, 18 k-points, spin-polarised, light settings): 7 to 39 s each on 4 vCPUs (AMD EPYC).", "PBEsol+U relaxation (20 atoms, 60 k-points, spin-polarised, 5 steps): 12 s on 16 vCPUs (AMD EPYC).", "PBEsol+U single point with band energies, 2 runs (20 atoms, 210 k-points, spin-polarised): 13 s (bands at 29 k-points) and 34 s (bands at 179 k-points) on 16 vCPUs (AMD EPYC).", "PBEsol+U DFPT Γ-point phonons, permittivity and Born charges with their ground state (20 atoms, 96 k-points, 192-point k-mesh for the field's response in a reduced basis, spin-polarised): 49 min on 16 vCPUs (AMD EPYC).", "Together these used 22 vCPU-hours."]}}